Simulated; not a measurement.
{"formula": "Fe13Pt3", "space_group": "Amm2", "property": "electric field gradients and quadrupole couplings", "method": {"name": "r²SCAN", "program": "dft", "known_error": "These runs use the DFT code's usual PAW data, as the ground state did."}, "notes": ["The gradients are for atoms at rest. Vzz is the tensor's principal value of largest size. A site's number counts its element's sites in the structure's order.", "Spin–orbit coupling is left out, which can move the gradients at and beside Pt. In our tests it moved some heavy elements' by next to nothing, and Bi's in Bi₂Se₃ by over half.", "The gradients are those of the magnetic state, whose order, uneven filling of the orbitals or slight distortion can give a site a gradient or an asymmetry that the structure's symmetry forbids. Where it makes a site's atoms differ, the largest is given.", "The remaining notes are on the crystal's structure and ground state.", "r²SCAN puts the magnetic metals Cr, Fe and Co too low in energy beside many of their compounds, so one that has been made can seem unstable, most of all where that element is among its competing phases.", "r²SCAN can give a metal moments that are too large, or that the real one lacks, and can choose the wrong order."], "caution": "Some of these results are doubtful; see the notes after them.", "values": {"sites": {"Fe1": {"Vzz_1e21_V_per_m2": 0.17, "asymmetry": 0.74}, "Fe2": {"Vzz_1e21_V_per_m2": -3.34, "asymmetry": 0.36}, "Fe3": {"Vzz_1e21_V_per_m2": -0.79, "asymmetry": 0.41}, "Fe4": {"Vzz_1e21_V_per_m2": -0.32, "asymmetry": 0.98}, "Fe5": {"Vzz_1e21_V_per_m2": -0.4, "asymmetry": 0.76}, "Fe6": {"Vzz_1e21_V_per_m2": 2.48, "asymmetry": 0.11}, "Fe7": {"Vzz_1e21_V_per_m2": 2.36, "asymmetry": 0.54}, "Pt1": {"Vzz_1e21_V_per_m2": 0.43, "asymmetry": 0.23, "Vzz_axis": "along c"}, "Pt2": {"Vzz_1e21_V_per_m2": 9.72, "asymmetry": 0.12, "Vzz_axis": "along a (towards a neighbouring Pt)"}}}, "structure": {"cell": {"a": 5.805, "b": 8.323, "c": 8.376}, "sites": [["Fe", "2a", 0, 0, -0.0015], ["Fe", "2a", 0, 0, 0.4836], ["Fe", "2b", 0.5, 0, 0], ["Fe", "4c", 0.2446, 0, 0.2344], ["Fe", "4d", 0, 0.2391, 0.2406], ["Fe", "4e", 0.5, 0.2449, 0.2391], ["Fe", "8f", 0.2458, 0.2471, 0.9918], ["Pt", "2b", 0.5, 0, 0.4745], ["Pt", "4c", 0.2446, 0, 0.7477]], "relaxed_in": "r²SCAN", "starting_structure": "a calculated one from the Alexandria database"}, "ground_state": {"method": "r²SCAN", "program": "dft", "energy_above_hull_meV_per_atom": 33, "magnetic_order": "ferromagnetic"}, "notes_on_the_results": {"notes": ["At Pt1, a coarser mesh of k-points changes the gradient by 13%.", "By Löwdin's projections in the DFT code, Pt1's d orbitals hold 9.01 electrons, and dxy + dx²−y² − (dxz + dyz)/2 − dz² is +0.02, with z along the axis of Vzz; Pt2's d orbitals hold 9.01 electrons, and dxy + dx²−y² − (dxz + dyz)/2 − dz² is +0.03, with z along the axis of Vzz. These counts move charge from anions to cations, so they compare only between sites with like neighbours, and to about 0.03 electron. A positive imbalance makes Vzz more positive, but uneven p orbitals, which aren't counted, often outweigh it.", "The gradient at Pt1 and Pt2 is what is left of large parts that cancel.", "At Fe1, Fe2, Fe3, Fe4, Fe5, Fe6 and Fe7, a coarser mesh of k-points may change the gradient by up to a quarter, or by 0.04 × 10²¹ V/m² where it is small.", "We haven't compared a gradient at Pt1 and Pt2 with measurement, so the known error doesn't cover it.", "Where the asymmetry is near 1, Vzz's sign and axis say little."]}, "run_times": {"this_property": ["r²SCAN single point with electric field gradients (16 atoms, 896 k-points, spin-polarised): 3.0 min on 16 vCPUs (Intel Xeon).", "r²SCAN single point with electric field gradients on a coarser k-mesh as a check (16 atoms, 432 k-points, spin-polarised): 3.4 min on 16 vCPUs (Intel Xeon).", "r²SCAN single point (16 atoms, 432 k-points, spin-polarised): 2.2 min on 16 vCPUs (AMD EPYC).", "Together these used 2.3 vCPU-hours."]}}